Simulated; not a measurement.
{"formula": "Ta2RuRh", "space_group": "C2/m", "property": "orbital make-up of the electronic states", "method": {"name": "r²SCAN, with Löwdin's projections of the states", "program": "our DFT code", "known_error": "In our tests on 61 crystals, our DFT code and VASP agreed within 0.05 eV on a centre and 1 point on a share nine times in ten, but another choice of orbitals often changes a share by 10 to 60% of itself, and typically moves a centre by 0.1 eV, or by 0.3 for an early metal's d and 0.7 for a metal's p."}, "notes": ["Our DFT code projects the states on free atoms' orbitals, made orthogonal by Löwdin's method, and our own script averages over energy, so counts and shares are approximate.", "A shell's centre is the mean energy of the middle 80% of its filled states, over all its element's atoms, and its marks are the means around their 10% and 90% points. Its count includes its share of the bonds, so a formally empty shell has one too.", "Energies are from the Fermi level, and states are counted down to −12 eV, or −17 for Ta 5d. A shell may have gaps between its marks, so its centre is a mean and needn't be a level. Weight in a distant band can pull a mark far out, and the centre too.", "Densities of states are of both spins, and are converged to about 5%, except beside narrow peaks and in dips. Those at the Fermi level are averaged over about 0.1 eV, so beside a steep edge they take in its tail.", "The rest of the states lies in shells that aren't named, such as most elements' outer s, or in no orbital, as between the atoms. Most metals' empty p shells aren't projected on, so their neighbours' counts and shares take in part of that weight.", "These states are calculated without spin–orbit coupling, which would split Ta 5d."], "values": {"filled_shells": {"Ta 5d": {"electrons_per_atom": 3.8, "centre_eV": -2.9, "lower_mark_eV": -5.2, "upper_mark_eV": -0.5}, "Ru 4d": {"electrons_per_atom": 7.3, "centre_eV": -3.06, "lower_mark_eV": -5.0, "upper_mark_eV": -1.2}, "Rh 4d": {"electrons_per_atom": 8.2, "centre_eV": -3.22, "lower_mark_eV": -5.0, "upper_mark_eV": -1.1}}, "states_at_the_fermi_level_per_eV_per_atom": 0.55, "mean_states_per_eV_per_atom_in_ranges_from_the_fermi_level": {"−1.5 to 0 eV": 0.8, "−0.3 to 0 eV": 0.76, "0 to 0.3 eV": 0.62, "0 to 1.5 eV": 0.8}, "shares_at_the_fermi_level_percent": {"Ta 5d": 51, "Rh 4d": 19, "Ru 4d": 14, "the rest": 16}, "states_at_the_fermi_level_per_eV_per_atom_of_its_element": {"Ta 5d": 0.56, "Ru 4d": 0.31, "Rh 4d": 0.42}}, "structure": {"cell": {"a": 17.951, "b": 2.995, "c": 4.721, "beta": 93.8}, "sites": [["Ta", "4i", 0.0654, 0, 0.2675], ["Ta", "4i", 0.186, 0, 0.8702], ["Ru", "4i", 0.4421, 0, 0.239], ["Rh", "4i", 0.3139, 0, 0.6089]], "relaxed_in": "r²SCAN", "starting_structure": "a calculated one from the Alexandria database"}, "ground_state": {"method": "r²SCAN", "program": "our DFT code", "energy_above_hull_meV_per_atom": 78, "magnetic_order": "none"}, "notes_on_the_results": {"notes": ["Within 1.5 eV of the Fermi level the density of states, per eV and atom and averaged over about 0.1 eV, is highest (1.17) at +1.35 eV. Within 1.5 eV of the Fermi level it is lowest (0.55) at the Fermi level."]}, "run_times": {"this_property": ["Our DFT code, r²SCAN single point with density of states (8 atoms, 1,152 k-points, 6,776-point k-mesh for the density of states): 3.0 min on 16 vCPUs (Intel Xeon)."]}}